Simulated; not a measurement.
{"material": "amorphous SiO₂", "defect": "Te in place of Si", "method": "These results are calculated by density functional theory, in the hybrid HSE06 unless a key names another functional. The film is modelled by 6 periodic cells, with no surface, which were chosen from 12 for a low energy, a wide gap and few dangling bonds. First the learned potential PET-MAD-S 1.6 quenched them from the melt at about 80 K/ps, with springs to keep hot anions from pairing. r²SCAN then aged each by keeping whichever of over 100 local disturbances lowered it, and r²SCAN+rVV10 relaxed it to zero stress. Plain r²SCAN then relaxed its atoms once more. Each site is a random Si atom of a cell. The film only relaxes about the defect, and isn't melted or annealed with it, so an impurity that was there during growth may be bonded otherwise. Our plane-wave PAW DFT code relaxed each charge at fixed volume and spin, first in r²SCAN (500 eV) from distorted starts and from the neighbouring charges' structures, and then in HSE06 (450 eV) from the best of those, at the k-point (¼, ¼, ¼), with Γ too for the band edges. Spin–orbit coupling and zero-point motion are left out. Charged cells have Kumagai and Oba's correction, and vertical levels that of Gake et al., both in our own code, with the film's dielectric constants from perturbation theory in r²SCAN, at Γ in one to three of its cells.", "known_error": "In our tests, mostly on vacancies, H and main-group guests in oxides and nitrides, a site's thermodynamic level in HSE06 moved by 0.05 eV in VASP at the same structures (root mean square), by 0.2 in a cell four times as large, and by 0.2 with 60% more starts, which moved a mean of six sites by 0.1. Most hardly moved, and a few by 1 eV or more. Those starts moved HSE06's vertical levels by 0.4 eV, and formation energies in both HSE06 and r²SCAN by 0.2, apart from two sites in Si₃N₄. Where we compared them, HSE06's gaps of such cells lay from about 1.5 eV under measured ones (SiO₂ and AlN) to about 1 over (Nb₂O₅), so whether a level near an edge is in a real film's gap isn't settled.", "check_against_measurements": "In HSE06, eleven vertical levels in amorphous oxides were 0.9 eV from measured absorption, photoemission and detrapping energies (root mean square), which misses our bar of 0.6, though an absorption also has the attraction that these leave out. The error in a change was 1.2 eV, against 2.1 for predicting none. HSE06's thermodynamic levels in two silicate glasses failed against redox potentials in melts: under 80% of pairs were in order, and changes were worse than predicting none. A melt compensates each charge and these cells don't, and the errors follow the defect's charge, by about 1 eV for each unit.", "warnings": ["Some of these results are doubtful; see the notes after them."], "definitions": "A level is the Fermi level at which two relaxed charges are equal in energy, whatever barrier lies between them. A vertical level keeps the atoms of its first charge, and has no attraction between electron and hole. Each method's edges are its own highest filled and lowest empty levels of the same cell with nothing added. They can be tail states, and they and the film's own traps can lie on the miscoordinated atoms that a fast quench leaves. U is the level at which a charge gains an electron less that at which it loses one. It is given only at sites where every carrier is on or beside the defect, and the spin on the Te changes in both steps with no bond between anions made or broken, so its mean needn't be the difference of the mean levels. A carrier counts as spread if under about half of it lies in a sphere of 15 atoms' volume. So small a cell can't hold a shallow, hydrogen-like state. A state with no unpaired electron is spin-restricted. Each method has its own state of each charge, which is the lowest that it found, except that one with a spread carrier has to be 0.7 eV lower to count, and one with a carrier trapped elsewhere 0.5 eV. Charges that weren't tried can be lower, as the film itself can trap further carriers. A bond is any contact within 0.45 Å of the covalent radii's sum that no third atom bridges at over 80°. Formation energies have the Fermi level at the method's own valence edge, and exchange atoms with trigonal Te and Si. They leave out what the glass itself gained, where undoing the defect shows a gain. If the Te held all the change, its formal valence would be the charge plus 4. An atom's spin or share is that in its Voronoi cell.", "charges_tried": ["+2", "+1", "0", "−1"], "site": "2 of 6", "place_angstrom": [6.84, 7.34, 10.1], "bonds_of_the_Si_that_was_there_in_r2scan": "O at 1.62, O at 1.63, O at 1.63, O at 1.64 Å", "the_host_cells_atoms_by_number_of_bonds_in_r2scan": {"O": {"2": 72}, "Si": {"4": 36}}, "structure_before_relaxing_made_from_the_r2scan_host": {"lattice_angstrom": [[11.727, 0.015, -0.007], [0.015, 11.403, 0.171], [-0.007, 0.171, 11.573]], "positions_angstrom": {"O1": [3.82, 2.45, 1.67], "O2": [4.86, 1.62, 11.24], "O3": [5.85, 9.45, 1.54], "O4": [7.17, 10.68, 3.38], "O5": [0.85, 3.22, 7.81], "O6": [8.36, 8.76, 2.03], "O7": [6.43, 3.31, 5.99], "O8": [9.11, 4.17, 11.43], "O9": [11.18, 3.27, 10.03], "O10": [3.22, 9.47, 1.35], "O11": [8.32, 3.77, 4.19], "O12": [1.16, 5.36, 11.24], "O13": [7.91, 1.78, 7.53], "O14": [8.79, 6.46, 0.84], "O15": [11.63, 5.28, 2.88], "O16": [5.78, 6.83, 11.23], "O17": [3.09, 5.37, 9.44], "O18": [7.32, 2.04, 10.7], "O19": [3.64, 5.29, 0.4], "O20": [8.17, 5.28, 6.36], "O21": [9.35, 11.15, 6.89], "O22": [2.46, 0.52, 0.26], "O23": [4.16, 6.84, 4.23], "O24": [1.59, 3.27, 2.78], "O25": [9.71, 1.6, 11.51], "O26": [4.35, 0.02, 2.32], "O27": [10.11, 4.2, 7.78], "O28": [1.82, 3.36, 5.32], "O29": [9.74, 2.1, 5.67], "O30": [3.39, 2.97, 7.4], "O31": [10.5, 1.63, 8.13], "O32": [2.71, 7.66, 7.98], "O33": [7.91, 6.12, 9.99], "O34": [2.26, 5.29, 6.94], "O35": [10.15, 9.5, 11.03], "O36": [11.37, 3.28, 1.02], "O37": [10.45, 6.17, 10.46], "O38": [9.48, 6.71, 3.33], "O39": [6.07, 1.78, 3.05], "O40": [0.41, 8.67, 6.94], "O41": [2.91, 10.07, 10.35], "O42": [8.49, 11.21, 10.05], "O43": [2.39, 10.21, 7.74], "O44": [5.48, 5.63, 2.1], "O45": [10.49, 5.0, 5.21], "O46": [3.56, 0.79, 8.89], "O47": [9.61, 8.83, 5.98], "O48": [8.69, 1.38, 3.32], "O49": [3.83, 4.37, 3.79], "O50": [10.86, 8.05, 1.54], "O51": [5.88, 4.16, 11.47], "O52": [2.65, 8.63, 5.55], "O53": [0.72, 6.24, 8.84], "O54": [0.58, 7.9, 10.9], "O55": [0.8, 9.96, 0.5], "O56": [4.88, 9.89, 8.46], "O57": [7.2, 9.56, 7.13], "O58": [11.51, 7.32, 4.8], "O59": [6.25, 5.4, 4.52], "O60": [7.83, 11.16, 0.94], "O61": [7.63, 8.71, 10.56], "O62": [7.03, 0.81, 5.27], "O63": [10.34, 6.71, 7.13], "O64": [10.8, 2.86, 3.47], "O65": [5.33, 1.24, 7.14], "O66": [3.54, 1.84, 4.09], "O67": [5.32, 2.93, 9.14], "O68": [4.46, 9.29, 3.81], "O69": [5.12, 8.33, 6.26], "O70": [9.31, 9.15, 8.58], "O71": [6.15, 7.63, 8.66], "O72": [2.7, 3.19, 10.94], "Si73": [8.33, 0.85, 11.11], "Si74": [0.28, 6.41, 10.38], "Si75": [0.06, 3.68, 2.53], "Si76": [5.88, 2.74, 10.65], "Si77": [4.47, 9.85, 2.3], "Si78": [10.8, 6.07, 4.03], "Si79": [5.82, 8.86, 7.63], "Si80": [11.47, 8.79, 0.22], "Si81": [9.37, 1.3, 7.03], "Si82": [6.67, 1.8, 6.49], "Si83": [3.46, 10.57, 8.91], "Si84": [10.33, 3.1, 11.4], "Si85": [8.88, 9.63, 10.06], "Si86": [11.11, 3.1, 8.43], "Si87": [3.4, 1.83, 0.23], "Si88": [8.82, 9.66, 7.13], "Si89": [2.02, 8.8, 7.04], "Si90": [7.33, 9.98, 1.93], "Si91": [4.92, 5.55, 3.63], "Si92": [2.36, 10.31, 0.25], "Si93": [4.12, 8.26, 4.99], "Si94": [10.93, 7.91, 6.2], "Si95": [4.49, 1.52, 2.82], "Si96": [7.23, 0.81, 3.68], "Si97": [7.3, 4.45, 5.26], "Si98": [9.41, 2.56, 4.17], "Si99": [9.04, 5.75, 11.09], "Si100": [2.69, 3.24, 3.97], "Si101": [2.24, 6.15, 8.3], "Si102": [2.64, 4.81, 10.9], "Si103": [4.38, 2.0, 8.19], "Si104": [9.36, 7.51, 1.93], "Si105": [5.25, 5.38, 0.51], "Si106": [9.77, 5.28, 6.65], "Si107": [2.07, 3.68, 6.87], "Te108": [6.84, 7.34, 10.1]}}, "gap_in_hse06_ev": 7.51, "gap_in_r2scan_ev": 6.36, "levels": [{"charges": "+2/+1", "above_valence_edge_in_hse06_ev": 0.21, "below_conduction_edge_in_hse06_ev": 7.3, "above_valence_edge_in_r2scan_ev": -0.75}, {"charges": "+1/0", "above_valence_edge_in_hse06_ev": 1.21, "below_conduction_edge_in_hse06_ev": 6.3, "above_valence_edge_in_r2scan_ev": 0.41}, {"charges": "0/−1", "above_valence_edge_in_hse06_ev": 5.62, "below_conduction_edge_in_hse06_ev": 1.89, "above_valence_edge_in_r2scan_ev": 4.67}], "vertical_levels": [{"from_charge": "+2", "to_charge": "+1", "above_valence_edge_in_hse06_ev": 2.23, "below_conduction_edge_in_hse06_ev": 5.28}, {"from_charge": "+1", "to_charge": "0", "above_valence_edge_in_hse06_ev": 2.53, "below_conduction_edge_in_hse06_ev": 4.98}, {"from_charge": "0", "to_charge": "+1", "above_valence_edge_in_hse06_ev": 0.1, "below_conduction_edge_in_hse06_ev": 7.41}, {"from_charge": "0", "to_charge": "−1", "above_valence_edge_in_hse06_ev": 7.2, "below_conduction_edge_in_hse06_ev": 0.31}, {"from_charge": "−1", "to_charge": "0", "above_valence_edge_in_hse06_ev": 3.92, "below_conduction_edge_in_hse06_ev": 3.6}], "u_by_charge_in_hse06_ev": {"+1": 1.0, "0": 4.41}, "states_in_hse06": [{"charge": "+2", "unpaired_electrons": 0, "lowest_of_the_charges_tried_at_fermi_levels": "below 0.21 eV", "formation_energy_in_r2scan_ev": 6.72, "correction_included_in_hse06_ev": 2.01, "bonds_of_the_added_Te": "O at 1.80, O at 1.81, O at 1.82, O at 1.82 Å", "other_minima": [{"uncorrected_energy_over_this_in_hse06_ev": 1.15, "unpaired_electrons": 2, "carriers": "some trapped elsewhere in the film"}], "unpaired_electrons_tried_in_either_method": [0, 2], "starts": {"HSE06": 2, "r²SCAN": 15}, "largest_force_ev_per_angstrom": 0.007, "relaxed_positions_of_atoms_that_moved_over_0.15_angstrom": {"O5": [0.97, 3.23, 7.97], "O8": [9.22, 4.19, 11.62], "O14": [8.67, 6.6, 0.71], "O16": [5.64, 6.85, 11.41], "O33": [7.97, 5.93, 9.97], "O36": [11.54, 3.24, 1.0], "O44": [5.44, 5.53, 2.22], "O49": [3.85, 4.27, 3.94], "O61": [7.6, 8.94, 10.64], "O68": [4.46, 9.17, 3.69], "O71": [6.1, 7.58, 8.52], "Si79": [5.75, 8.98, 7.49], "Si85": [9.01, 9.79, 10.01], "Si91": [4.88, 5.47, 3.78], "Si99": [9.17, 5.71, 11.18], "Si105": [5.16, 5.21, 0.69]}}, {"charge": "+1", "unpaired_electrons": 1, "carriers": "on or beside the defect", "lowest_of_the_charges_tried_at_fermi_levels": "above 0.21 eV and below 1.21 eV", "formation_energy_in_r2scan_ev": 5.98, "correction_included_in_hse06_ev": 0.59, "bonds_of_the_added_Te": "O at 1.86, O at 1.86, O at 1.94, O at 1.97 Å", "atoms_with_most_spin": [{"atom": "O16", "spin": 0.32, "from_the_added_atom_angstrom": 2.0, "bonds": "Si at 1.68, Te at 1.97 Å"}, {"atom": "O71", "spin": 0.28, "from_the_added_atom_angstrom": 1.9, "bonds": "Si at 1.69, Te at 1.94 Å"}, {"atom": "Te108", "spin": 0.28}], "unpaired_electrons_tried_in_either_method": [1], "starts": {"HSE06": 1, "r²SCAN": 16}, "largest_force_ev_per_angstrom": 0.017, "relaxed_positions_of_atoms_that_moved_over_0.15_angstrom": {"O1": [3.55, 2.31, 1.71], "O2": [4.88, 1.55, 11.39], "O3": [5.78, 9.62, 1.36], "O4": [7.01, 10.71, 3.39], "O5": [0.98, 3.25, 8.14], "O6": [8.15, 8.72, 2.11], "O7": [6.5, 3.33, 6.23], "O8": [9.13, 4.23, 11.57], "O9": [10.98, 3.19, 10.01], "O10": [3.17, 9.41, 1.13], "O11": [8.14, 3.86, 4.23], "O12": [1.2, 5.24, 11.12], "O13": [8.04, 1.67, 7.54], "O14": [8.92, 6.62, 0.76], "O16": [6.04, 6.71, 11.91], "O17": [3.19, 5.52, 9.42], "O21": [9.48, 11.14, 6.72], "O22": [2.44, 0.48, 0.06], "O23": [3.9, 6.65, 4.41], "O24": [1.42, 3.26, 3.03], "O25": [9.73, 1.63, 11.69], "O26": [4.06, -0.14, 2.45], "O27": [10.24, 4.18, 7.69], "O28": [1.67, 3.15, 5.59], "O29": [9.67, 2.13, 5.53], "O31": [10.66, 1.62, 7.92], "O32": [2.78, 7.69, 7.76], "O35": [10.2, 9.31, 10.86], "O39": [5.76, 1.69, 3.11], "O41": [2.87, 9.98, 10.18], "O42": [8.63, 11.27, 10.12], "O43": [2.46, 10.26, 7.59], "O44": [5.27, 5.27, 2.41], "O48": [8.42, 1.51, 3.22], "O49": [3.7, 4.15, 4.17], "O50": [10.74, 8.36, 1.65], "O51": [5.88, 4.05, 11.65], "O52": [2.62, 8.77, 5.38], "O53": [0.82, 6.49, 8.89], "O54": [0.56, 7.74, 11.22], "O55": [0.74, 10.0, 0.33], "O57": [7.2, 9.71, 6.88], "O59": [6.08, 5.41, 4.83], "O61": [7.59, 8.86, 10.59], "O64": [10.52, 2.99, 3.26], "O65": [5.43, 1.22, 7.27], "O66": [3.25, 1.65, 4.16], "O67": [5.35, 2.88, 9.29], "O68": [4.46, 8.9, 3.48], "O69": [5.1, 8.44, 6.03], "O70": [9.15, 9.22, 8.49], "O71": [6.4, 7.63, 8.22], "O72": [2.85, 3.19, 10.85], "Si76": [5.9, 2.66, 10.8], "Si77": [4.37, 9.77, 2.15], "Si79": [5.84, 8.97, 7.35], "Si81": [9.47, 1.29, 6.89], "Si88": [8.82, 9.71, 6.97], "Si89": [2.04, 8.87, 6.88], "Si91": [4.73, 5.36, 3.95], "Si92": [2.32, 10.28, 0.06], "Si93": [4.03, 8.19, 4.84], "Si95": [4.19, 1.37, 2.88], "Si96": [7.02, 0.85, 3.68], "Si97": [7.26, 4.51, 5.42], "Si98": [9.2, 2.64, 4.07], "Si100": [2.49, 3.08, 4.22], "Si105": [5.21, 5.16, 0.82], "Si107": [2.09, 3.64, 7.06], "Te108": [6.57, 7.37, 10.14]}}, {"charge": "0", "unpaired_electrons": 0, "carriers": "on or beside the defect", "lowest_of_the_charges_tried_at_fermi_levels": "above 1.21 eV and below 5.62 eV", "formation_energy_in_r2scan_ev": 6.39, "bonds_of_the_added_Te": "O at 1.91, O at 1.92, O at 2.01, O at 2.06 Å", "unpaired_electrons_tried_in_either_method": [0, 2], "starts": {"HSE06": 1, "r²SCAN": 19}, "largest_force_ev_per_angstrom": 0.031, "relaxed_positions_of_atoms_that_moved_over_0.15_angstrom": {"O1": [3.45, 2.24, 1.71], "O2": [4.86, 1.46, 11.42], "O3": [5.75, 9.68, 1.35], "O4": [6.97, 10.72, 3.39], "O5": [0.93, 3.23, 8.21], "O6": [8.07, 8.68, 2.15], "O7": [6.55, 3.36, 6.3], "O8": [9.06, 4.28, 11.57], "O9": [10.87, 3.14, 10.03], "O10": [3.15, 9.39, 1.11], "O11": [8.09, 3.92, 4.22], "O12": [1.26, 5.19, 11.11], "O13": [8.01, 1.59, 7.54], "O14": [9.04, 6.66, 0.76], "O16": [6.23, 6.5, 11.99], "O17": [3.2, 5.5, 9.39], "O18": [7.34, 1.91, 10.8], "O21": [9.5, 11.15, 6.6], "O22": [2.41, 0.45, 0.01], "O23": [3.85, 6.63, 4.43], "O24": [1.35, 3.25, 3.09], "O25": [9.69, 1.69, 11.8], "O26": [3.97, -0.2, 2.51], "O28": [1.61, 3.1, 5.67], "O29": [9.58, 2.18, 5.52], "O30": [3.44, 3.02, 7.57], "O31": [10.63, 1.62, 7.88], "O32": [2.79, 7.67, 7.71], "O34": [2.11, 5.25, 7.05], "O35": [10.26, 9.19, 10.76], "O37": [10.5, 6.0, 10.34], "O39": [5.67, 1.67, 3.1], "O41": [2.91, 9.94, 10.15], "O42": [8.79, 11.27, 10.18], "O43": [2.47, 10.26, 7.58], "O44": [5.18, 5.13, 2.48], "O48": [8.33, 1.56, 3.21], "O49": [3.62, 4.13, 4.3], "O50": [10.67, 8.53, 1.69], "O51": [5.87, 3.9, 11.78], "O52": [2.63, 8.79, 5.35], "O53": [0.86, 6.61, 8.99], "O54": [0.52, 7.62, 11.45], "O55": [0.75, 9.96, 0.26], "O56": [4.95, 9.83, 8.32], "O57": [7.21, 9.77, 6.79], "O59": [6.01, 5.4, 4.9], "O60": [7.96, 11.09, 1.03], "O61": [7.63, 8.91, 10.59], "O62": [6.91, 0.91, 5.27], "O63": [10.49, 6.71, 7.11], "O64": [10.44, 3.02, 3.25], "O66": [3.18, 1.63, 4.18], "O67": [5.34, 2.85, 9.34], "O68": [4.47, 8.83, 3.43], "O69": [5.13, 8.44, 5.99], "O70": [9.16, 9.31, 8.45], "O71": [6.5, 7.69, 8.18], "O72": [2.89, 3.17, 10.84], "Si73": [8.43, 0.83, 11.27], "Si76": [5.89, 2.58, 10.85], "Si77": [4.34, 9.75, 2.14], "Si79": [5.91, 8.93, 7.32], "Si81": [9.45, 1.28, 6.85], "Si83": [3.54, 10.53, 8.77], "Si88": [8.82, 9.74, 6.93], "Si89": [2.06, 8.87, 6.86], "Si91": [4.67, 5.32, 3.99], "Si92": [2.32, 10.24, 0.01], "Si93": [4.04, 8.18, 4.83], "Si95": [4.1, 1.33, 2.89], "Si96": [6.96, 0.86, 3.67], "Si97": [7.23, 4.55, 5.45], "Si98": [9.13, 2.69, 4.06], "Si100": [2.42, 3.06, 4.28], "Si102": [2.79, 4.8, 10.82], "Si104": [9.3, 7.68, 1.98], "Si105": [5.3, 5.12, 0.87], "Si107": [2.03, 3.63, 7.12], "Te108": [6.46, 7.45, 10.17]}}, {"charge": "−1", "unpaired_electrons": 1, "carriers": "on or beside the defect", "lowest_of_the_charges_tried_at_fermi_levels": "above 5.62 eV", "formation_energy_in_r2scan_ev": 11.06, "correction_included_in_hse06_ev": 0.26, "bonds_of_the_added_Te": "O at 1.96, O at 2.06, O at 2.10, O at 2.26 Å", "atoms_with_most_spin": [{"atom": "Te108", "spin": 0.64}, {"atom": "O61", "spin": 0.12, "from_the_added_atom_angstrom": 2.3, "bonds": "Si at 1.58, Te at 2.26 Å"}], "unpaired_electrons_tried_in_either_method": [1], "starts": {"HSE06": 1, "r²SCAN": 17}, "largest_force_ev_per_angstrom": 0.044, "relaxed_positions_of_atoms_that_moved_over_0.15_angstrom": {"O1": [3.43, 2.22, 1.69], "O2": [4.86, 1.42, 11.41], "O3": [5.74, 9.72, 1.33], "O4": [6.98, 10.73, 3.37], "O5": [0.91, 3.19, 8.24], "O6": [8.03, 8.66, 2.18], "O7": [6.58, 3.36, 6.27], "O8": [9.07, 4.28, 11.61], "O9": [10.85, 3.12, 10.04], "O10": [3.16, 9.39, 1.08], "O11": [8.09, 3.97, 4.2], "O12": [1.29, 5.17, 11.13], "O13": [7.97, 1.55, 7.53], "O14": [9.1, 6.63, 0.81], "O16": [6.27, 6.42, 12.09], "O17": [3.19, 5.48, 9.38], "O18": [7.35, 1.84, 10.78], "O19": [3.81, 5.21, 0.33], "O20": [8.23, 5.4, 6.43], "O21": [9.49, 11.18, 6.52], "O22": [2.4, 0.44, -0.01], "O23": [3.86, 6.64, 4.43], "O24": [1.36, 3.27, 3.13], "O25": [9.69, 1.69, 11.85], "O26": [3.93, -0.21, 2.52], "O28": [1.6, 3.06, 5.71], "O29": [9.53, 2.23, 5.53], "O30": [3.43, 3.07, 7.62], "O31": [10.59, 1.63, 7.87], "O32": [2.78, 7.66, 7.68], "O34": [2.01, 5.25, 7.08], "O35": [10.37, 9.13, 10.65], "O37": [10.55, 5.96, 10.4], "O39": [5.66, 1.66, 3.06], "O41": [2.91, 9.94, 10.12], "O42": [8.93, 11.26, 10.2], "O43": [2.47, 10.26, 7.56], "O44": [5.13, 5.02, 2.51], "O48": [8.32, 1.59, 3.21], "O49": [3.61, 4.14, 4.4], "O50": [10.62, 8.6, 1.67], "O51": [5.88, 3.81, 11.83], "O52": [2.63, 8.8, 5.33], "O53": [0.88, 6.67, 9.07], "O54": [0.54, 7.58, 11.56], "O55": [0.76, 9.95, 0.25], "O56": [4.95, 9.88, 8.27], "O57": [7.22, 9.78, 6.77], "O59": [6.0, 5.42, 4.91], "O60": [8.0, 11.07, 1.04], "O61": [7.71, 8.9, 10.58], "O62": [6.87, 0.92, 5.24], "O63": [10.5, 6.72, 7.12], "O64": [10.45, 3.03, 3.27], "O66": [3.18, 1.64, 4.17], "O67": [5.36, 2.82, 9.35], "O68": [4.45, 8.82, 3.39], "O69": [5.13, 8.51, 5.95], "O70": [9.23, 9.37, 8.4], "O71": [6.44, 7.68, 8.13], "O72": [2.91, 3.15, 10.8], "Si73": [8.48, 0.79, 11.26], "Si74": [0.35, 6.35, 10.55], "Si76": [5.91, 2.52, 10.86], "Si77": [4.33, 9.75, 2.12], "Si79": [5.92, 8.94, 7.31], "Si81": [9.41, 1.29, 6.83], "Si83": [3.54, 10.54, 8.74], "Si84": [10.25, 3.17, 11.53], "Si88": [8.83, 9.76, 6.91], "Si89": [2.07, 8.87, 6.84], "Si91": [4.66, 5.31, 4.02], "Si92": [2.32, 10.23, -0.02], "Si93": [4.05, 8.19, 4.81], "Si95": [4.08, 1.33, 2.87], "Si96": [6.95, 0.86, 3.65], "Si97": [7.24, 4.57, 5.45], "Si98": [9.11, 2.72, 4.05], "Si100": [2.42, 3.06, 4.32], "Si102": [2.82, 4.78, 10.81], "Si104": [9.29, 7.7, 1.98], "Si105": [5.33, 5.05, 0.91], "Si107": [2.0, 3.63, 7.16], "Te108": [6.29, 7.2, 10.13]}}], "notes_on_the_results": {"warnings": ["HSE06 often shares a hole between two O in silica, as at five of our six sites of Al there, where spin resonance finds it on one."]}}